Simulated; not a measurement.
{"formula": "Ba2MgFe2B2P4O18", "space_group": "P-1", "property": "magnetic ordering temperature, exchange couplings and magnons", "method": {"name": "r²SCAN+U (U = 2.5 eV on Fe) fit to collinear orders' energies, with a classical Monte Carlo", "program": "The DFT code and UppASD 6.0.2", "known_error": "On oxides and fluorides with a U it was mostly too low, and came within a quarter of the measured ordering temperature for 7 of 9 in our first test but only 1 of 11 in a second, where it gave 0.1 to 2 times the measured one, and it was far too high for a ferromagnetic iodide."}, "notes": ["These values belong to the calculated collinear order, which may well not be the real one, and another order would have others.", "The couplings are from the energies of collinear orders, with the relaxed crystal held. 18 runs were made, in cells of up to 58 atoms. The k-meshes have 16 to 32 points.", "The model leaves out anisotropy, which can hold a collinear order against a small gain.", "The Curie–Weiss temperature is much rougher than an ordering temperature, and can have the wrong sign where couplings compete.", "A coupling's neighbours are the number of such pairs that an atom of its first site has, on average.", "With the same couplings, quantum spins S would have mean-field and Curie–Weiss temperatures (S + 1)/S times as large as these classical ones.", "With a U the couplings and magnons may still be too strong. Classical spins order too low, which can hide that in the temperature.", "The remaining notes are on the crystal's structure and ground state.", "In our tests on oxides, the gap in r²SCAN with a U missed measured ones by 0.5 eV on average, and was about as often too wide as too narrow.", "r²SCAN+U can choose the wrong magnetic order, or give one to a crystal that really has none."], "caution": "Some of these results are doubtful; see the notes after them.", "values": {"neel_temperature_K": null, "mean_field_temperature_K": null, "curie_weiss_temperature_K": -4.3, "model_keeps_the_order": false, "magnon_bandwidth_meV": null, "mean_spins_with_what_they_induce_μB": {"Fe": 4.0}, "chief_couplings": [{"pair": "Fe–Fe", "distance_Å": 5.26, "neighbours": 1, "spins": "opposed", "J_meV": -0.11}, {"pair": "Fe–Fe", "distance_Å": 5.36, "neighbours": 2, "spins": "parallel", "J_meV": -0.09}, {"pair": "Fe–Fe", "distance_Å": 5.56, "neighbours": 1, "spins": "opposed", "J_meV": -0.69}, {"pair": "Fe–Fe", "distance_Å": 6.16, "neighbours": 1, "spins": "opposed", "J_meV": -0.11}, {"pair": "Fe–Fe", "distance_Å": 7.0, "neighbours": 1, "spins": "opposed", "J_meV": -0.03}]}, "structure": {"cell": {"a": 5.358, "b": 8.111, "c": 8.244, "alpha": 89.76, "beta": 87.91, "gamma": 80.5}, "sites": [["Ba", "2i", 0.2207, 0.6193, 0.3123], ["Mg", "1a", 0, 0, 0], ["Fe", "2i", 0.2411, 0.698, 0.7901], ["B", "2i", 0.3886, 0.041, 0.7421], ["P", "2i", 0.2786, 0.3108, 0.9415], ["P", "2i", 0.2973, 0.2029, 0.4365], ["O", "2i", 0.0276, 0.2448, 0.978], ["O", "2i", 0.0516, 0.3104, 0.3874], ["O", "2i", 0.2295, 0.4483, 0.8112], ["O", "2i", 0.2345, 0.9396, 0.8175], ["O", "2i", 0.2407, 0.1448, 0.6125], ["O", "2i", 0.3642, 0.044, 0.3287], ["O", "2i", 0.3939, 0.3671, 0.0909], ["O", "2i", 0.4727, 0.1648, 0.8579], ["O", "2i", 0.4872, 0.6947, 0.5679]], "relaxed_in": "r²SCAN+U (U = 2.5 eV on Fe)", "starting_structure": "a calculated one from the Alexandria database"}, "ground_state": {"method": "r²SCAN+U", "program": "dft", "energy_above_hull_meV_per_atom": 22, "magnetic_order": "antiferromagnetic"}, "notes_on_the_results": {"notes": ["They are fitted to E = −Σ J e·e over pairs of unit vectors, so a positive J favours parallel spins. There are 7 couplings, out to 7.0 Å, which take in those of longer bonds. Of the couplings, 2 are too small to tell from none, and taken as none. The fit misses the energies by 0.02 meV per spin, where those energies span 0.99 meV per spin.", "All of one atom's couplings add up to: Fe +0.75 meV. In such a sum each counts as positive where it favours this order. In the model, parallel spins lie 0.93 meV per spin above this order, with the structure held.", "Cooled in UppASD, the model ends in a spiral or canted state, 0.05 meV per spin below this order. That gain is 11.1% of the cooled state's energy. In that state the Fe–Fe pairs at 5.26 Å that are opposed in this order have a mean cosine of +1.00, and the Fe–Fe pairs at 5.36 Å that are parallel in this order have a mean cosine of −1.00.", "In a classical Monte Carlo (UppASD) the cooled state orders at 0.36 K, against 3.3 K in mean field. Since that state isn't the collinear order that was calculated, neither of its temperatures is given as a value. In one direction its order has next to no stiffness, since its layers or chains are hardly coupled or since couplings cancel, and a lone layer or chain of such spins never quite orders. So the Monte Carlo's figure is only an estimate: the temperature at which the order spreads across the finite sample that was simulated, or across one of its layers. Whether and where the real crystal orders would depend on its anisotropy and on quantum fluctuations, which are left out.", "The remaining notes are on the crystal's structure and ground state.", "Another structure of this formula, one from the Materials Project in space group P1, lies 12 meV per atom below the crystal."]}, "run_times": {"this_property": ["r²SCAN+U single point, 18 runs (spin-polarised): from 15 s (29 atoms, 32 k-points) to 37 s (58 atoms, 16 k-points) on 16 vCPUs (AMD EPYC), summing to 6.9 min.", "UppASD, classical Heisenberg Monte Carlo temperature scan with the model's ground state (2 spins and 6 couplings per cell, supercells of some thousands of spins): 56 s on 16 vCPUs (AMD EPYC).", "Together these used 2.1 vCPU-hours."]}}